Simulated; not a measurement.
{"formula": "Zr5Au3B", "space_group": "P6_3/mcm", "property": "Mössbauer parameters", "of": {"nucleus": "197Au"}, "method": {"name": "r²SCAN", "program": "dft", "known_error": "Those of linear gold(I) were 11 to 38% too small, and those of square-planar gold(III) up to 1.9 mm/s off, most of all where the measured one is near zero."}, "notes": ["Spin–orbit coupling is left out, which can move the gradients at and beside Au. In our tests it moved some heavy elements' by next to nothing, and Bi's in Bi₂Se₃ by over half.", "The line was fitted to shifts from −1.47 to +2.45 mm/s, so one outside that range may be further off."], "structure": {"cell": {"a": 8.481, "c": 5.447}, "sites": [["Zr", "4d", "1/3", "2/3", 0], ["Zr", "6g", 0.234, 0, 0.25], ["Au", "6g", 0.5944, 0, 0.25], ["B", "2b", 0, 0, 0]], "relaxed_in": "r²SCAN", "starting_structure": "a guess, made by putting other elements into another crystal's structure, and relaxing or resizing it with learned potentials"}, "values": {"sites": {"Au": {"isomer_shift_mm_per_s": null, "quadrupole_splitting_mm_per_s": 1.91, "Vzz_1e21_V_per_m2": 17.3, "asymmetry": 0.53, "Vzz_axis": "along c"}}}, "ground_state": {"method": "r²SCAN", "program": "dft", "energy_above_hull_meV_per_atom": 0, "magnetic_order": "none"}, "notes_on_the_results": {"notes": ["The parameters are for atoms at rest. Velocities are for the γ ray of 77.3 keV. The splitting has the sign of eQVzz, for the ground level's tabulated quadrupole moment Q of +547 mb (Stone, IAEA, INDC(NDS)-0833, 2021).", "At Au the isomer shift comes out as +5.74 mm/s.", "By Löwdin's projections in the DFT code, Au's d orbitals hold 9.49 electrons, and dxy + dx²−y² − (dxz + dyz)/2 − dz² is −0.05, with z along the axis of Vzz. These counts move charge from anions to cations, so they compare only between sites with like neighbours, and to about 0.03 electron. A positive imbalance makes Vzz more positive, but uneven p orbitals, which aren't counted, often outweigh it.", "The isomer shift is against a source in Pt, from the density at the nucleus by a straight line that is fitted to the measured shifts of 12 sites. It misses those by nearly a fifth of their range, so the shift isn't given as a value."]}, "run_times": {"this_property": ["r²SCAN single point with electric field gradients (18 atoms, 768 k-points): 85 s on 4 vCPUs (Intel Xeon).", "r²SCAN single point with electric field gradients on a coarser k-mesh as a check (18 atoms, 324 k-points): 65 s on 4 vCPUs (Intel Xeon).", "r²SCAN single point (18 atoms, 324 k-points): 66 s on 4 vCPUs (Intel Xeon).", "Together these used 14 vCPU-minutes."]}}